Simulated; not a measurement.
{"formula": "ScTi5Ga3", "space_group": "P6_3/mcm", "property": "a calculation that gave no result", "of": {"calculation": "magnetocrystalline anisotropy", "settings": {"functional": "r2SCAN", "self-consistent": false}}, "method": {"name": "magnetocrystalline anisotropy, for the crystal as relaxed in r²SCAN", "program": "dft"}, "notes": ["The remaining notes are on the crystal's structure and ground state.", "r²SCAN can give a metal moments that are too large, or that the real one lacks, and can choose the wrong order."], "caution": "The crystal's structure or ground state is in some doubt; see the notes after the results.", "structure": {"cell": {"a": 7.89, "c": 5.601}, "sites": [["Sc", "2b", 0, 0, 0], ["Ti", "4d", "1/3", "2/3", 0], ["Ti", "6g", 0.3447, 0, 0.25], ["Ga", "6g", 0.6703, 0, 0.25]], "relaxed_in": "r²SCAN", "starting_structure": "a calculated one from the Alexandria database"}, "ground_state": {"method": "r²SCAN", "program": "dft", "energy_above_hull_meV_per_atom": 46, "magnetic_order": "antiferromagnetic"}, "notes_on_the_results": {"notes": ["The anisotropy is not settled, since the spins' response to spin–orbit coupling could not be solved.", "The remaining notes are on the crystal's structure and ground state.", "In its magnetic order, a distortion shifts atoms by up to 0.02 Å, which is averaged out in the structure that is given."]}, "run_times": {"this_calculation": ["r²SCAN single point with force-theorem magnetic anisotropy, stopped by an error (18 atoms, 175 k-points, spin-polarised): 4.9 min on 16 vCPUs (Intel Xeon)."]}}